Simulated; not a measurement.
{"formula": "Mn4CoIrSi2", "space_group": "P-4m2", "property": "magnetic ground state among collinear orders", "method": {"name": "r²SCAN", "program": "dft", "known_error": "On metals of V to Ni other than oxides and halides in our tests, it told rightly whether a magnet has a net moment or is an antiferromagnet in 82 of 96, made strong magnets' net moments 14% too large on average, and gave moments to 13 of 22 that have no magnetic order. Its competing phases and elements may have used any of our builds. Put on one zero, their energies agreed within 0.13 meV per atom in nine of ten, but about one magnetic run in fifty ended in another state."}, "notes": ["The moments are spins alone, and a site's is that within a sphere whose radius is about 0.4 of its atom's shortest bond.", "A label such as Mn1 counts that element's sites, in the structure's order.", "The values with spin–orbit coupling rest on a further run, with no atom moved and the spins started along c. All the others leave it out.", "The polarisation is averaged over about 0.1 eV.", "Moments that are too large can reverse the polarisation's sign, as they do in iron.", "r²SCAN puts the magnetic metals Cr, Fe and Co too low in energy beside many of their compounds, so one that has been made can seem unstable, most of all where that element is among its competing phases.", "In our tests r²SCAN made most magnetic metals' net moments too large, a few by over half. A weak moment can be several times too large, and even a large one may not be real.", "r²SCAN's large moments on Mn made several metals' volumes over 5% too large in our tests."], "caution": "Some of these results are doubtful; see the notes after them.", "structure": {"cell": {"a": 4.072, "c": 5.788}, "sites": [["Mn", "1a", 0, 0, 0], ["Mn", "1c", 0.5, 0.5, 0.5], ["Mn", "2g", 0, 0.5, 0.2311], ["Co", "1b", 0.5, 0.5, 0], ["Ir", "1d", 0, 0, 0.5], ["Si", "2g", 0, 0.5, 0.7719]], "relaxed_in": "r²SCAN", "starting_structure": "a calculated one from the Open Quantum Materials Database"}, "values": {"magnetic_order": "ferrimagnetic", "kind_of_order_is_decided_in_this_method": true, "net_moment_μB_per_formula_unit": 4.93, "magnetisation_T": 0.6, "site_moments_μB": {"Mn1": 0.19, "Mn2": -3.11, "Mn3": 3.16, "Co": 1.39, "Ir": 0.03}, "spin_polarisation_at_fermi_level_percent": 39, "with_spin_orbit": {"sizes_of_spin_moments_μB": {"Mn": {"from": 0.23, "to": 3.15}, "Co": 1.39}, "net_spin_moment_μB_per_formula_unit": 5.03}, "without_it_on_the_same_k_points": {"sizes_of_spin_moments_μB": {"Mn": {"from": 0.22, "to": 3.16}, "Co": 1.39}, "net_spin_moment_μB_per_formula_unit": 5.02}, "list_of_orders": [{"order": "the ground state's order (spins opposed in none of the Mn1–Mn3 pairs at 2.44 Å, all of the Mn2–Mn3 pairs at 2.56 Å and none of the Co–Mn1 pairs at 2.88 Å)", "energy_meV_per_magnetic_atom": 0}, {"order": "parallel spins on Mn2, Mn3 and Co with Mn1 opposed", "energy_meV_per_magnetic_atom": 91}, {"order": "spins opposed in half of the Mn1–Mn3 pairs at 2.44 Å, half of the Mn2–Mn3 pairs at 2.56 Å and half of the Co–Mn1 pairs at 2.88 Å", "energy_meV_per_magnetic_atom": 113}]}, "ground_state": {"method": "r²SCAN", "program": "dft", "energy_above_hull_meV_per_atom": 122}, "notes_on_the_results": {"notes": ["By their coarse meshes of k-points, the list's energies can be several meV off.", "Spins are parallel out to 2.44 Å, and opposed in all of the Mn2–Mn3 pairs at 2.56 Å and in all of the Co–Mn2 pairs at 2.89 Å. That leaves out the Mn atoms with smaller moments.", "This is the lowest state found from 20 collinear starts. The list's distances and energies, per magnetic atom, are from rougher runs with fewer k-points, on the structure relaxed from parallel spins. Some spins of a parallel start turned over by themselves, so there is no relaxed parallel state to compare with. The list leaves out further states, from +129 up. The atoms that count as magnetic here are 3/4 of the Mn and all of the Co."]}}